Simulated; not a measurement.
{"formula": "CeCoGa5", "space_group": "P4/mmm", "property": "electric field gradients and quadrupole couplings", "method": {"name": "r²SCAN", "program": "dft", "known_error": "In our tests on 74 crystals, none a known magnet or with a U, 83 quadrupole couplings lay typically 10% from the measured ones, but small ones can be far off, and in four salts with nearly degenerate d orbitals Fe's Mössbauer splittings were mostly 1.6 to 3 times too large."}, "notes": ["The gradients are for atoms at rest. Vzz is the tensor's principal value of largest size. A coupling is the size of eQVzz/h, for the isotope's tabulated quadrupole moment Q (Stone, IAEA, INDC(NDS)-0833, 2021). A site's number counts its element's sites in the structure's order.", "Spin–orbit coupling is left out, which can move the gradients at and beside Ce. In our tests it moved some heavy elements' by next to nothing, and Bi's in Bi₂Se₃ by over half.", "The gradients are those of the magnetic state, whose order, uneven filling of the orbitals or slight distortion can give a site a gradient or an asymmetry that the structure's symmetry forbids. Where it makes a site's atoms differ, the largest is given. An NQR line leaves out the hyperfine field of that order, which would split it.", "The remaining notes are on the crystal's structure and ground state.", "r²SCAN leaves the 4f electron of trivalent Ce at the Fermi level, which can make an insulator a metal. A partly filled 4f shell has several states in r²SCAN, and a calculation can end in one that is up to 0.1 eV per atom above the lowest. r²SCAN puts the magnetic metals Cr, Fe and Co too low in energy beside many of their compounds, so one that has been made can seem unstable, most of all where that element is among its competing phases.", "r²SCAN can give a metal moments that are too large, or that the real one lacks, and can choose the wrong order."], "caution": "Some of these results are doubtful; see the notes after them.", "values": {"sites": {"Ce": {"Vzz_1e21_V_per_m2": null}, "Co": {"Vzz_1e21_V_per_m2": -1.54, "asymmetry": 0.0, "isotope": "59Co", "quadrupole_coupling_size_MHz": 15.6, "highest_NQR_line_MHz": 3.35}, "Ga1": {"Vzz_1e21_V_per_m2": 5.73, "asymmetry": 0.0, "Vzz_axis": "along c", "isotope": "69Ga", "quadrupole_coupling_size_MHz": 23.7, "highest_NQR_line_MHz": 11.8}, "Ga2": {"Vzz_1e21_V_per_m2": 13.9, "asymmetry": 0.35, "Vzz_axis": "at right angles to c", "isotope": "69Ga", "quadrupole_coupling_size_MHz": 57.6, "highest_NQR_line_MHz": 29.4}}}, "structure": {"cell": {"a": 4.254, "c": 6.833}, "sites": [["Ce", "1a", 0, 0, 0], ["Co", "1b", 0, 0, 0.5], ["Ga", "1c", 0.5, 0.5, 0], ["Ga", "4i", 0, 0.5, 0.3146]], "relaxed_in": "r²SCAN", "starting_structure": "a calculated one from the Alexandria database"}, "ground_state": {"method": "r²SCAN", "program": "dft", "energy_above_hull_meV_per_atom": 7, "magnetic_order": "antiferromagnetic"}, "notes_on_the_results": {"notes": ["In 10²¹ V/m², Vzz comes out as −1.04 (asymmetry 0.00) at Ce. That isn't given as a value, since the f shell may be partly filled, and this calculation can't be relied on for which of its orbitals are filled.", "By Löwdin's projections, Ga1's p orbital along the axis of Vzz holds 0.60 electrons, and the two across it 0.68 each on average; Ga2's p orbital along the axis of Vzz holds 0.50 electrons, and the two across it 0.76 each on average. These counts move charge from anions to cations, so they compare only between sites with like neighbours, and to about 0.03 electron. In our tests such counts followed large changes of a gradient, but not always those of about 10%.", "At Co, a coarser mesh of k-points may change the gradient by up to a quarter, or by 0.04 × 10²¹ V/m² where it is small."]}, "run_times": {"this_property": ["r²SCAN single point with electric field gradients, 2 runs (14 atoms, spin-polarised): 69 s (320 k-points) and 87 s (768 k-points) on 16 vCPUs (Intel Xeon).", "r²SCAN single point (14 atoms, 320 k-points, spin-polarised): 73 s on 16 vCPUs (Intel Xeon).", "Together these used 61 vCPU-minutes."]}}